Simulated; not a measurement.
{"formula": "Fe2WAl", "space_group": "P4/mmm", "property": "magnetic ground state among collinear orders", "method": {"name": "r²SCAN", "program": "dft", "known_error": "On metals of V to Ni other than oxides and halides in our tests, it told rightly whether a magnet has a net moment or is an antiferromagnet in 82 of 96, made strong magnets' net moments 14% too large on average, and gave moments to 13 of 22 that have no magnetic order. Its competing phases and elements may have used any of our builds. Put on one zero, their energies agreed within 0.13 meV per atom in nine of ten, but about one magnetic run in fifty ended in another state."}, "notes": ["The moments are spins alone, and a site's is that within a sphere whose radius is about 0.4 of its atom's shortest bond.", "The values with spin–orbit coupling rest on a further run, with no atom moved and the spins started along c. All the others leave it out.", "r²SCAN puts the magnetic metals Cr, Fe and Co too low in energy beside many of their compounds, so one that has been made can seem unstable, most of all where that element is among its competing phases.", "Plain r²SCAN's moments in the antiferromagnetic metals that we tested were about right where the measured ones are large, but 1 to 2 μB too high where those are about 2 μB or less. Plain r²SCAN also gives moments, small or large, to many metals that have no magnetic order."], "caution": "Some of these results are doubtful; see the notes after them.", "structure": {"cell": {"a": 2.937, "c": 6.037}, "sites": [["Fe", "2g", 0, 0, 0.2547], ["W", "1c", 0.5, 0.5, 0], ["Al", "1d", 0.5, 0.5, 0.5]], "relaxed_in": "r²SCAN", "starting_structure": "a calculated one from the Open Quantum Materials Database"}, "values": {"magnetic_order": "antiferromagnetic", "kind_of_order_is_decided_in_this_method": true, "net_moment_μB_per_formula_unit": 0.0, "site_moments_μB": {"Fe": [2.13, -2.13]}, "with_spin_orbit": {"sizes_of_spin_moments_μB": {"Fe": 2.13}}, "without_it_on_the_same_k_points": {"sizes_of_spin_moments_μB": {"Fe": 2.14}}, "list_of_orders": [{"order": "the ground state's order (spins opposed in all of the Fe–Fe pairs at 2.94 Å, none at 2.96 Å and all at 3.08 Å)", "energy_meV_per_magnetic_atom": -235}, {"order": "spins opposed in all of the Fe–Fe pairs at 2.94 Å, none at 2.96 Å and none at 3.08 Å", "energy_meV_per_magnetic_atom": -207}, {"order": "spins opposed in all of the Fe–Fe pairs at 2.94 Å, all at 2.96 Å and all at 3.08 Å", "energy_meV_per_magnetic_atom": -205}, {"order": "spins opposed in half of the Fe–Fe pairs at 2.94 Å, all at 2.96 Å and all at 3.08 Å", "energy_meV_per_magnetic_atom": -167}, {"order": "parallel spins", "energy_meV_per_magnetic_atom": 0}]}, "ground_state": {"method": "r²SCAN", "program": "dft", "energy_above_hull_meV_per_atom": 134}, "notes_on_the_results": {"notes": ["By their coarse meshes of k-points, the list's energies can be several meV off.", "Another structure of this formula, one from the Materials Project in space group Fm-3m, lies 70 meV per atom below the crystal.", "Spins are opposed in all of the Fe–Fe pairs at 2.94 Å and in none at 2.96 Å. The spins form (111) layers 1.0 Å apart, two up and two down.", "This is the lowest state found from 30 collinear starts. The list's distances and energies, per Fe, are from rougher runs with fewer k-points, on one structure close to the final one. With the two compared states relaxed and with the full k-points, this state lies 158 meV per Fe below parallel spins. The list leaves out further states, from −94 up."]}}